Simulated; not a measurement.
{"formula": "CaMgIn2", "space_group": "P4/mmm", "property": "plasma frequency and Fermi velocity", "method": {"name": "r²SCAN", "program": "The DFT code and BoltzTraP2 26.3.1", "known_error": "In our tests on 28 metals, its plasma frequencies missed the measured ones by 13% in the median and were mostly too high, most of all in the magnets Fe and FeSn, at 1.7 and 2.6 times the measured."}, "notes": ["BoltzTraP2 interpolated the bands from 200 irreducible k-points. The sums over the Fermi surface are at 300 K, without spin–orbit coupling. The plasma frequency is Drude's, unscreened. All electrons are taken to have one mean free path λ, which isn't calculated. Correlations that make electrons heavier are left out."], "values": {"plasma_frequency_eV": 6.71, "rms_fermi_velocity_1e5_m_per_s": 9.71, "resistivity_times_mean_free_path_1e-16_ohm_m2": 11.2, "lowest_plasma_frequency_eV": 6.52, "highest_plasma_frequency_eV": 6.8, "resistivity_times_mean_free_path_along_best_axis_1e-16_ohm_m2": 10.6, "resistivity_times_mean_free_path_along_worst_axis_1e-16_ohm_m2": 11.6}, "structure": {"cell": {"a": 4.732, "c": 4.497}, "sites": [["Ca", "1a", 0, 0, 0], ["Mg", "1c", 0.5, 0.5, 0], ["In", "2e", 0, 0.5, 0.5]], "relaxed_in": "r²SCAN", "starting_structure": "a calculated one from the Alexandria database"}, "ground_state": {"method": "r²SCAN", "program": "dft", "energy_above_hull_meV_per_atom": 75, "magnetic_order": "none"}, "notes_on_the_results": {"notes": ["The plasma frequency is 6.80 eV in the ab plane and 6.52 along c, with a root mean square of 6.71. On their own k-mesh, these sums have 0.46 states per eV and atom at the Fermi level.", "The resistivity times λ is 11.6 × 10⁻¹⁶ Ω m² in the ab plane and 10.6 along c, with a harmonic mean of 11.2."]}, "run_times": {"this_property": ["r²SCAN single point with band energies, 3 runs (4 atoms, 432 k-points): from 11 s (bands at 80 k-points) to 36 s (bands at 320 k-points) on 4 vCPUs (Intel Xeon), summing to 63 s.", "BoltzTraP2, band interpolation and Boltzmann transport, 2 runs (4 atoms, 5 bands): 12 s (80 irreducible k-points) and 12 s (200 irreducible k-points) on 4 vCPUs (AMD EPYC).", "Together these used 5.8 vCPU-minutes."]}}